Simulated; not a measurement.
{"subject": "Diffusion of one Bi adatom on bare GaAs(110)", "series": ["Adatoms on bare GaAs(110), in which the adatom changes", "Bi adatoms on bare faces of compounds and semiconductors, in which the substrate changes"], "substrate": "The cell has Ga₃₀As₃₀ and one adatom, in 11.98 × 11.30 Å at 90°, and is 24.0 Å high. The slab was cut from the bulk crystal, with 5 atomic layers and a bare, relaxed back. The lowest 2 are held. Its lattice constants are r²SCAN+rVV10's. The clean slab was relaxed in each semilocal method, also from one random shake, which found nothing lower by over 0.02 eV.", "method": {"r²SCAN+rVV10": "Plane-wave PAW in the DFT code, with a cutoff of 450 eV (the middle of a smooth one), 2 × 2 k-points shifted off Γ, Gaussian smearing of 0.01 eV extrapolated to zero, and a dipole correction. Spin is collinear, with a free moment. Each site and saddle is converged to 0.03 eV/Å on DFT's own forces, and each saddle's DFT curvature along its path is negative or nearly zero, unless a doubt says otherwise. Forces had an SCF tolerance of 1e-6 eV an atom, which is looser than the default. Each energy had the default, and the program's search for lower electronic states.", "rev-vdW-DF2": "Converged in the same way in the same cell, with a cutoff of 420 eV. r²SCAN+rVV10's points didn't give its barriers, so it had a search of its own, from those paths.", "PBEsol": "Converged in the same way in the same cell, with a cutoff of 420 eV. r²SCAN+rVV10's points didn't give its barriers, so it had a search of its own, from those paths.", "HSE06+D3(BJ)": "Single points on r²SCAN+rVV10's structures, at 420 eV, with the search for lower electronic states. D3 has its published weights, under which its coefficients can jump along a path, so the barriers are HSE06's without it. Only each route's highest saddle was repeated.", "search": "The learned potential PET-MAD-S v1.6.0, corrected to this case's 58 r²SCAN+rVV10 points, proposed the structures. From 16 unlike places it found 1 site and traced 2 paths between sites. Exchange with the surface's atoms isn't covered. Every energy here is DFT's, but which sites a saddle joins, and the stability of each point in other directions, rest on that corrected potential. One more round let routes stop at minima beneath the surface that lie above the lowest site, and gave no clearly lower route on the corrected potential.", "left_out": "The energies have no zero-point or thermal part, and no spin–orbit coupling. The cell is neutral, and the surface has no defects but those named."}, "known_errors": ["Against 87 measured barriers on flat faces, mostly of metals, r²SCAN+rVV10's median error is 26% (0.08 eV), more often too high than too low, which misses our mark of 20%. Between cases that share an adatom or a substrate and differ by over 0.1 eV, it has the right order in 169 of 186 pairs, with a mean error of 47% of the mean difference. The measurements have errors too, and those of different laboratories sometimes differ severalfold. Only 9 of them aren't on metals (Ge(001), Si(001), TiO2(110), graphene), and there the median error is 31% (0.09 eV), or 26% in PBEsol.", "Against 26 measured adsorption energies of metal atoms, nearly all on metals, r²SCAN+rVV10's median error is 26% (0.53 eV; always guessing the measured median gives 15%), and it binds too strongly in 21. That misses our mark of 10%.", "A harder search from other starts, begun on another potential, was made for 19 random cases of this sort (4 slower ones, on the less symmetric faces above all, had not ended, and may do worse). It changed 1 of 18 barriers by over 0.03 eV (+0.12 eV), and 3 more had a value in only one of the searches. Rearranged structures are only met by chance, and it met one over 0.1 eV below the usual search's lowest in 4 of those cases. In one its lowest site was 0.1 eV (3%) lower.", "Thicker or wider slabs of this sort weren't tried with an adatom."], "meanings": "An adsorption energy is from the clean slab and the free atom, and is negative where the atom binds. A barrier for hopping is the highest saddle on the lowest route that was found from the adatom's lowest site to a copy of it, less that site's energy. A structure counts as rearranged, and not as a site, if an atom of the slab has left its place, or if the adatom lies over 2 Å below where it would touch the slab from above (by covalent radii).", "energies_eV": {"barrier for hopping, in the easiest direction": {"r²SCAN+rVV10": 0.392, "rev-vdW-DF2": 0.325, "PBEsol": 0.289, "HSE06": 0.358}, "barrier for hopping, in any other direction": {"r²SCAN+rVV10": 1.221, "rev-vdW-DF2": 1.219, "PBEsol": 1.134, "HSE06": 1.17}, "adsorption energy": {"r²SCAN+rVV10": -1.774, "rev-vdW-DF2": -2.047, "PBEsol": -2.13, "HSE06+D3(BJ)": -2.027}}, "agreement_between_methods": ["The barrier for hopping spans 0.103 eV among these 4 methods, or 30% of their mean size.", "The adsorption energy spans 0.356 eV among these 4 methods, or 18% of their mean size.", "They agree on the sign of each energy that more than one of them gives."], "rates_per_second": {"about": "At 25, 100, 250 and 400 °C, for crossing one copy of that saddle from the site that its barrier counts from, by transition-state theory with no tunnelling or recrossing. Every method takes r²SCAN+rVV10's prefactors, which treat the adatom alone, on a held slab, as a quantum harmonic oscillator. The prefactors haven't been checked against measurements, and an error of 0.1 eV in a barrier changes a rate 49-fold at 25 °C and 5.6-fold at 400 °C.", "hopping, in the easiest direction": {"prefactor": "1.5e12, 1.5e12, 1.5e12, 1.5e12 (from vibrations of 1.7, 2.0 and 2.3 THz at the site, and 2.2 and 2.4 THz across the saddle)", "r²SCAN+rVV10": "3.5e5, 7.6e6, 2.5e8, 1.7e9", "rev-vdW-DF2": "4.8e6, 6.1e7, 1.1e9, 5.5e9", "PBEsol": "1.9e7, 1.9e8, 2.4e9, 1.0e10", "HSE06": "1.3e6, 2.2e7, 5.3e8, 3.1e9", "fastest_over_slowest": "55, 25, 9.8, 5.9"}, "hopping, in any other direction": {"prefactor": "2.5e12, 2.5e12, 2.5e12, 2.5e12 (from vibrations of 1.7, 2.0 and 2.3 THz at the site, and 1.1 and 2.9 THz across the saddle)", "r²SCAN+rVV10": "5.8e-9, 8.1e-5, 4.3e0, 1.8e3", "rev-vdW-DF2": "6.2e-9, 8.6e-5, 4.5e0, 1.9e3", "PBEsol": "1.7e-7, 1.2e-3, 3.0e1, 8.1e3", "HSE06": "4.2e-8, 4.0e-4, 1.3e1, 4.4e3", "fastest_over_slowest": "30, 15, 6.9, 4.5"}}, "routes_in_r²SCAN+rVV10": {"barrier for hopping, in the easiest direction": "The route runs along the [1-10] chains. On the corrected potential the route has 1 move, of 4.0 Å, and advances by (4.0, 0.0) Å.", "barrier for hopping, in any other direction": "The route runs across the [1-10] chains. On the corrected potential the route has 1 move, of 5.7 Å, and advances by (0.0, 5.7) Å."}, "sites_and_saddles_in_r²SCAN+rVV10": {"lowest site": {"nearest_neighbours_A": "1 As at 2.85, 2 Ga at 2.95, 1 As at 3.36", "height_over_the_clean_slab's_outermost_atom_A": 1.12, "most_displaced_atom_of_the_slab": "Ga, by 0.38 Å", "adatom's_Bader_charge_e": 0.16, "adatom's_Hirshfeld_moment_muB": 0.58, "cell's_moment_muB": 1.0, "highest_filled_and_lowest_empty_level_at_the_sampled_k_points_from_the_vacuum_eV": {"r²SCAN+rVV10": [-5.01, -4.22], "HSE06+D3(BJ)": [-5.13, -4.05]}, "atoms_around_the_adatom_A": "Bi 0.00 0.00 0.00; As 0.00 -2.54 -1.30; Ga 1.91 1.66 -1.51; Ga -1.91 1.67 -1.51; As 0.00 3.16 -1.12; Ga 0.00 -1.29 -3.46; As 2.00 0.12 -3.40; As -2.00 0.11 -3.40"}, "saddle of the hop in the easiest direction": {"energy_over_the_lowest_site_eV": 0.392, "nearest_neighbours_A": "1 Ga at 2.81, 2 As at 2.94", "height_over_the_clean_slab's_outermost_atom_A": 1.37, "most_displaced_atom_of_the_slab": "Ga, by 0.63 Å", "adatom's_Bader_charge_e": 0.24, "adatom's_Hirshfeld_moment_muB": 0.48, "cell's_moment_muB": 1.0, "highest_filled_and_lowest_empty_level_at_the_sampled_k_points_from_the_vacuum_eV": {"r²SCAN+rVV10": [-4.44, -3.96], "HSE06+D3(BJ)": [-4.46, -3.76]}, "adatom's_rough_share_of_the_motion_along_the_path": 0.8, "atoms_around_the_adatom_A": "Bi 0.00 0.00 0.00; Ga 0.00 2.30 -1.62; As -1.94 -1.64 -1.48; As 1.94 -1.64 -1.48; Ga 0.00 -2.94 -2.09; As 0.00 1.01 -3.70; Ga -1.95 -0.42 -3.65; Ga 1.95 -0.42 -3.65"}, "saddle of the hop in another direction": {"energy_over_the_lowest_site_eV": 1.221, "nearest_neighbours_A": "1 As at 2.70, 1 Ga at 3.08", "height_over_the_clean_slab's_outermost_atom_A": 1.81, "most_displaced_atom_of_the_slab": "As, by 0.41 Å", "adatom's_Bader_charge_e": 0.06, "adatom's_Hirshfeld_moment_muB": 0.7, "cell's_moment_muB": 1.0, "highest_filled_and_lowest_empty_level_at_the_sampled_k_points_from_the_vacuum_eV": {"r²SCAN+rVV10": [-4.57, -3.91], "HSE06+D3(BJ)": [-4.66, -3.76]}, "adatom's_rough_share_of_the_motion_along_the_path": 0.65, "atoms_around_the_adatom_A": "Bi 0.00 0.00 0.00; As 1.37 -0.74 -2.20; Ga -0.74 -1.90 -2.31; As -2.68 -0.56 -1.83; Ga 1.36 0.72 -4.14; Ga -0.64 3.75 -2.37"}}, "in_the_other_searches": {"rev-vdW-DF2": {"lowest site": {"nearest_neighbours_A": "1 As at 2.86, 2 Ga at 2.95, 1 As at 3.40", "size_of_the_adatom's_moment_muB": 0.5}, "saddle of the easiest hop": {"nearest_neighbours_A": "1 Ga at 2.83, 2 As at 2.92", "size_of_the_adatom's_moment_muB": 0.38}}, "PBEsol": {"lowest site": {"nearest_neighbours_A": "1 As at 2.85, 2 Ga at 2.91, 1 As at 3.31", "size_of_the_adatom's_moment_muB": 0.52}, "saddle of the easiest hop": {"nearest_neighbours_A": "1 Ga at 2.81, 1 As at 2.88, 1 As at 2.89", "size_of_the_adatom's_moment_muB": 0.38}}}, "clean_surface": {"band_edges_on_a_Γ_centred_2x2_mesh_from_the_vacuum_eV": {"r²SCAN+rVV10": [-5.17, -4.16], "HSE06+D3(BJ)": [-5.33, -4.0]}, "the_same_at_the_k_points_of_the_adatom's_runs,_which_can_miss_the_edges": {"r²SCAN+rVV10": [-5.54, -3.85], "HSE06+D3(BJ)": [-5.7, -3.67]}}, "free_atom": {"moment_muB": {"r²SCAN+rVV10": 3.0, "rev-vdW-DF2": 3.0, "PBEsol": 3.0, "HSE06+D3(BJ)": 3.0}}, "run_times": ["r²SCAN+rVV10 relaxation of a clean slab (60 atoms): 88 s on 16 vCPUs (AMD EPYC).", "search for sites and paths on the learned potential PET-MAD-S v1.6.0 (61 atoms): 114 s on 8 vCPUs (AMD EPYC).", "r²SCAN+rVV10 single points that steer the search in the DFT code, 11 runs (61 atoms): 17 to 28 s each on one H100.", "search for sites and paths on the learned potential PET-MAD-S v1.6.0, corrected to the DFT points so far, 14 runs (61 atoms): 85 to 514 s each on 8 vCPUs (AMD EPYC, Intel Xeon).", "r²SCAN+rVV10 points that settle a minimum, and its search for lower states, in the DFT code, 2 runs (61 atoms): 40 to 56 s each on one H100.", "r²SCAN+rVV10 points that settle a saddle, and its search for lower states, in the DFT code, 3 runs (61 atoms): 80 to 186 s each on one H100.", "r²SCAN+rVV10 single point of a clean slab, with the search for lower states, in the DFT code (60 atoms): 107 s on 16 vCPUs (AMD EPYC).", "r²SCAN+rVV10 states of a free atom in the DFT code (1 atoms): 44 s on 8 vCPUs (AMD EPYC).", "r²SCAN+rVV10 single point of a clean slab, for its band edges, in the DFT code (60 atoms): 7 s on one H200.", "r²SCAN+rVV10 single points for the adatom's vibrations in the DFT code, 3 runs (61 atoms): 28 to 32 s each on one H100.", "rev-vdW-DF2 relaxation of a clean slab, 2 runs (60 atoms): 38 to 86 s each on 16 vCPUs (AMD EPYC, Intel Xeon).", "rev-vdW-DF2 single point of a clean slab, with the search for lower states, in the DFT code (60 atoms): 60 s on 16 vCPUs (AMD EPYC).", "rev-vdW-DF2 states of a free atom in the DFT code (1 atoms): 22 s on 8 vCPUs (AMD EPYC).", "rev-vdW-DF2 points that settle a minimum, and its search for lower states, in the DFT code (61 atoms): 33 s on one H100.", "rev-vdW-DF2 points that settle a saddle, and its search for lower states, in the DFT code, 6 runs (61 atoms): 31 to 80 s each on one H100.", "rev-vdW-DF2 single points that steer the search in the DFT code, 9 runs (61 atoms): 12 to 24 s each on one H100.", "PBEsol relaxation of a clean slab, 2 runs (60 atoms): 19 to 67 s each on 16 vCPUs (AMD EPYC, Intel Xeon).", "PBEsol single point of a clean slab, with the search for lower states, in the DFT code (60 atoms): 86 s on 16 vCPUs (Intel Xeon).", "PBEsol states of a free atom in the DFT code (1 atoms): 13 s on 8 vCPUs (AMD EPYC).", "PBEsol points that settle a minimum, and its search for lower states, in the DFT code, 2 runs (61 atoms): 24 to 54 s each on one H100.", "PBEsol points that settle a saddle, and its search for lower states, in the DFT code, 4 runs (61 atoms): 33 to 51 s each on one H100.", "PBEsol single points that steer the search in the DFT code, 7 runs (61 atoms): 13 to 19 s each on one H100.", "HSE06+D3(BJ) single point of a clean slab, with the search for lower states, in the DFT code (60 atoms): 33 s on one H200.", "HSE06+D3(BJ) states of a free atom in the DFT code (1 atoms): 27 s on 8 vCPUs (AMD EPYC).", "HSE06+D3(BJ) single point of a clean slab, for its band edges, in the DFT code (60 atoms): 12 s on one H200.", "HSE06+D3(BJ) single points, with the search for lower states, in the DFT code (61 atoms): 78 s on one H100."]}